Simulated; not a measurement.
{"formula": "Rh9Ir2Cu", "space_group": "P4/mmm", "property": "relaxed structure and formation energy", "method": {"name": "r²SCAN", "program": "dft", "known_error": "On alloys and other crystals with few anions or none in our tests, it missed measured formation enthalpies by 0.05 eV per atom and volumes by 1.5% on average. Its competing phases and elements may have used any of our builds. Put on one zero, their energies agreed within 0.13 meV per atom in nine of ten, but about one magnetic run in fifty ended in another state."}, "notes": ["A learned potential took the relaxation's first steps, and DFT finished it. No distortion of lower symmetry was looked for, except any that an order of spins or orbitals brings, so the crystal may be unstable against one.", "The values with spin–orbit coupling rest on a further run, with no atom moved. All the others leave it out.", "The hull is built from a list of measured and predicted phases of these elements, in the same method. Most of those were relaxed by a learned potential and then loosely by DFT, which in a few left the potential's cell as it was.", "In our tests the cohesive energies of 22 transition metals missed by 0.4 eV per atom on average, and a compound carries its elements' errors in proportion.", "The states at the Fermi level are averaged over about 0.1 eV.", "A label such as Rh1 counts that element's sites, in the structure's order.", "The formation energy is relative to fcc Rh, fcc Ir and fcc Cu.", "Our list of phases has no other structure of this formula, so none was compared."], "structure": {"cell": {"a": 3.798, "c": 11.366}, "sites": [["Rh", "1a", 0, 0, 0], ["Rh", "2e", 0, 0.5, 0.5], ["Rh", "2g", 0, 0, 0.3344], ["Rh", "4i", 0, 0.5, 0.1657], ["Ir", "2h", 0.5, 0.5, 0.3288], ["Cu", "1c", 0.5, 0.5, 0]], "relaxed_in": "r²SCAN", "before_relaxation": {"source": "a calculated one from the Alexandria database", "space_group": "P4/mmm", "cell": {"a": 3.842, "c": 11.504}, "sites": [["Rh", "1a", 0, 0, 0], ["Rh", "2e", 0, 0.5, 0.5], ["Rh", "2g", 0, 0, 0.3345], ["Rh", "4i", 0, 0.5, 0.1661], ["Ir", "2h", 0.5, 0.5, 0.3292], ["Cu", "1c", 0.5, 0.5, 0]]}}, "values": {"formation_energy_eV_per_atom": 0.013, "energy_above_hull_meV_per_atom": 27, "cohesive_energy_eV_per_atom": 5.58, "band_gap_eV": 0.0, "states_at_fermi_level_per_eV_per_atom": 1.13, "unenhanced_sommerfeld_coefficient_mJ_per_K2_per_mol_of_atoms": 2.66, "density_g_per_cm3": 13.92, "volume_Å3_per_atom": 13.66, "magnetic_order": "none", "formation_energy_with_spin_orbit_eV_per_atom": 0.007, "band_gap_with_spin_orbit_eV": 0.0, "states_at_fermi_level_with_spin_orbit_per_eV_per_atom": 1.14, "dimensions_of_bonding": 3, "is_polar": false, "nearest_neighbours_Å": {"Rh–Ir": 2.65, "Rh–Cu": 2.67, "Rh–Rh": 2.67}, "neighbours": {"Rh1": "8 Rh at 2.67 Å and 4 Cu at 2.69 Å [cuboctahedron]", "Rh2": "8 Rh (4 at 2.67 and 4 at 2.69 Å) and 4 Ir at 2.72 Å [cuboctahedron]", "Rh3": "8 Rh (4 at 2.67 and 4 at 2.70 Å) and 4 Ir at 2.69 Å [cuboctahedron]", "Rh4": "2 Ir at 2.65 Å, 8 Rh (2 at 2.67, 4 at 2.69 and 2 at 2.70 Å) and 2 Cu at 2.67 Å [cuboctahedron]", "Ir": "12 Rh (4 at 2.65, 4 at 2.69 and 4 at 2.72 Å) [cuboctahedron]", "Cu": "12 Rh (8 at 2.67 and 4 at 2.69 Å) [cuboctahedron]"}, "shortest_distances_of_other_pairs_Å": {"Ir–Cu": 3.74, "Ir–Ir": 3.8, "Cu–Cu": 3.8}, "lowest_mixture_of_other_formulas": [{"formula": "Rh4Ir", "space_group": "I4/m", "share_of_atoms": 0.833, "formation_energy_eV_per_atom": -0.018, "structure_is_from": "Alexandria"}, {"formula": "Cu", "share_of_atoms": 0.083}, {"formula": "Rh", "share_of_atoms": 0.083}], "energy_above_that_mixture_meV_per_atom": 27}, "notes_on_the_results": {"notes": ["No lower state came from starting with parallel or opposed spins."]}, "run_times": {"relaxation_and_ground_state": ["The learned potential PET-MAD, first guess at the structure, which DFT may not use (12 atoms): 13 s on 4 vCPUs (AMD EPYC).", "r²SCAN single point, 20 runs (12 atoms): from 11 s (196 k-points, light settings) to 76 s (243 k-points, spin-polarised, light settings) on 4 vCPUs (Intel Xeon), summing to 11 min.", "r²SCAN single point (24 atoms, 98 k-points, spin-polarised, light settings): 18 s on 16 vCPUs (Intel Xeon).", "r²SCAN relaxation, 2 runs (12 atoms, 4 steps): 8 s (256 k-points) and 19 s (486 k-points) on 16 vCPUs.", "r²SCAN single point with band energies (12 atoms, 288 k-points, bands at 126 k-points): 14 s on 16 vCPUs (AMD EPYC).", "r²SCAN single point with density of states (12 atoms, 128 k-points, 1,024-point k-mesh for the density of states): 30 s on 4 vCPUs (Intel Xeon).", "r²SCAN+SOC single point with density of states (12 atoms, 128 k-points, 1,024-point k-mesh for the density of states): 55 s on 16 vCPUs (Intel Xeon).", "Together these used 78 vCPU-minutes."]}}